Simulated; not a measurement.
{"formula": "Zr8In2C3N3", "space_group": "P-3m1", "property": "relaxed structure and formation energy", "method": {"name": "r²SCAN", "program": "dft", "known_error": "On alloys and other crystals with few anions or none in our tests, it missed measured formation enthalpies by 0.05 eV per atom and volumes by 1.5% on average. Its competing phases and elements may have used any of our builds. Put on one zero, their energies agreed within 0.13 meV per atom in nine of ten, but about one magnetic run in fifty ended in another state."}, "notes": ["A learned potential took the relaxation's first steps, and DFT finished it. No distortion of lower symmetry was looked for, except any that an order of spins or orbitals brings, so the crystal may be unstable against one.", "The hull is built from a list of measured and predicted phases of these elements, in the same method. Most of those were relaxed by a learned potential and then loosely by DFT, which in a few left the potential's cell as it was.", "In our tests the cohesive energies of 22 transition metals missed by 0.4 eV per atom on average, and a compound carries its elements' errors in proportion.", "The states at the Fermi level are averaged over about 0.1 eV.", "A label such as Zr1 counts that element's sites, in the structure's order.", "Our list of phases has no other structure of this formula, so none was compared."], "values": {"formation_energy_eV_per_atom": -1.258, "energy_above_hull_meV_per_atom": 31, "cohesive_energy_eV_per_atom": 6.73, "band_gap_eV": 0.0, "states_at_fermi_level_per_eV_per_atom": 0.25, "unenhanced_sommerfeld_coefficient_mJ_per_K2_per_mol_of_atoms": 0.58, "density_g_per_cm3": 7.06, "volume_Å3_per_atom": 15.24, "magnetic_order": "none", "dimensions_of_bonding": 3, "is_polar": false, "nearest_neighbours_Å": {"Zr–C": 2.24, "Zr–N": 2.27, "Zr–In": 3.13}, "neighbours": {"Zr1": "3 C at 2.24 Å, 3 In at 3.17 Å and 9 Zr (3 at 3.26 and 6 at 3.32 Å)", "Zr2": "3 N at 2.27 Å, 3 In at 3.13 Å and 9 Zr (3 at 3.13 and 6 at 3.32 Å)", "Zr3": "6 C (3 at 2.32 and 3 at 2.43 Å) and 12 Zr (3 at 3.25, 3 at 3.26 and 6 at 3.32 Å) [ZrC₆ octahedron]", "Zr4": "6 N (3 at 2.29 and 3 at 2.34 Å) and 12 Zr (3 at 3.13, 3 at 3.29 and 6 at 3.32 Å) [ZrN₆ octahedron]", "In": "6 Zr (3 at 3.13 and 3 at 3.17 Å) and 6 In at 3.32 Å [anticuboctahedron]", "C1 and C2": "6 Zr at 2.24 to 2.43 Å", "N1": "6 Zr at 2.34 Å", "N2": "6 Zr (3 at 2.27 and 3 at 2.29 Å)"}, "lowest_mixture_of_other_formulas": [{"formula": "Zr2InC", "space_group": "P6_3/mmc", "share_of_atoms": 0.5, "formation_energy_eV_per_atom": -0.832, "structure_is_from": "the Materials Project"}, {"formula": "Zr3CN2", "space_group": "Immm", "share_of_atoms": 0.375, "formation_energy_eV_per_atom": -1.675, "structure_is_from": "Alexandria"}, {"formula": "ZrN", "space_group": "P6_3/mmc", "share_of_atoms": 0.125, "formation_energy_eV_per_atom": -1.953, "structure_is_from": "our own calculations"}], "energy_above_that_mixture_meV_per_atom": 31}, "structure": {"cell": {"a": 3.322, "c": 25.516}, "sites": [["Zr", "2c", 0, 0, 0.1546], ["Zr", "2c", 0, 0, 0.3506], ["Zr", "2d", "1/3", "2/3", 0.0513], ["Zr", "2d", "1/3", "2/3", 0.4477], ["In", "2d", "1/3", "2/3", 0.2536], ["C", "1a", 0, 0, 0], ["C", "2d", "1/3", "2/3", 0.8905], ["N", "1b", 0, 0, 0.5], ["N", "2d", "1/3", "2/3", 0.6017]], "relaxed_in": "r²SCAN", "before_relaxation": {"source": "a calculated one from the Open Quantum Materials Database", "space_group": "P-3m1", "cell": {"a": 3.328, "c": 25.549}, "sites": [["Zr", "2c", 0, 0, 0.1544], ["Zr", "2c", 0, 0, 0.3497], ["Zr", "2d", "1/3", "2/3", 0.0513], ["Zr", "2d", "1/3", "2/3", 0.4475], ["In", "2d", "1/3", "2/3", 0.2528], ["C", "1a", 0, 0, 0], ["C", "2d", "1/3", "2/3", 0.8908], ["N", "1b", 0, 0, 0.5], ["N", "2d", "1/3", "2/3", 0.603]]}}, "notes_on_the_results": {"notes": ["Through its 0 to 6 C and 0 to 6 N, each Zr shares edges with 3 to 12 Zr, and corners with 6 to 9 Zr (Zr–C/N–Zr 94 to 180°). That count leaves out In.", "The formation energy is relative to ω-Zr (lower in r²SCAN than its usual form), tetragonal In, graphite and N₂ molecules.", "The ZrN in the mixture lies 16 meV per atom below a measured form, which is in space group Fm-3m (COD 1538058).", "No lower state came from starting with parallel spins."]}, "run_times": {"relaxation_and_ground_state": ["The learned potential PET-MAD, first guess at the structure, which DFT may not use (16 atoms): 18 s on 4 vCPUs (AMD EPYC).", "r²SCAN single point, 4 runs (16 atoms): from 9 s (144 k-points, light settings) to 18 s (49 k-points, spin-polarised) on 4 vCPUs (AMD EPYC), summing to 56 s.", "r²SCAN single point (16 atoms, 450 k-points): 9 s on 16 vCPUs (AMD EPYC).", "r²SCAN relaxation (16 atoms, 225 k-points, 5 steps): 11 s on 16 vCPUs (AMD EPYC).", "r²SCAN single point with band energies (16 atoms, 225 k-points, bands at 102 k-points): 12 s on 16 vCPUs (AMD EPYC).", "Together these used 13 vCPU-minutes."]}}